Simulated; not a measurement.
{"subject": "Diffusion of one Zn adatom on Ge(100)-(2×1), with one H on each dimer atom", "series": ["Adatoms on Ge(100)-(2×1), with one H on each dimer atom, in which the adatom changes"], "substrate": "The cell has Ge₅₆H₂₄ and one adatom, in 11.31 × 11.31 Å at 90°, and is 26.2 Å high. The slab was cut from the bulk crystal, with 7 atomic layers and an H-capped back. The lowest 2 layers and their H are held. Its lattice constants are r²SCAN+rVV10's. The clean slab was relaxed in each semilocal method, also from one random shake, which found nothing lower by over 0.02 eV.", "method": {"r²SCAN+rVV10": "Plane-wave PAW in the DFT code, with a cutoff of 510 eV (the middle of a smooth one), 2 × 2 k-points shifted off Γ, Gaussian smearing of 0.01 eV extrapolated to zero, and a dipole correction. Spin is collinear, with a free moment. Each site and saddle is converged to 0.03 eV/Å on DFT's own forces, and each saddle's DFT curvature along its path is negative or nearly zero, unless a doubt says otherwise. Forces had an SCF tolerance of 1e-6 eV an atom, which is looser than the default. Each energy had the default, and the program's search for lower electronic states.", "rev-vdW-DF2": "Converged in the same way in the same cell, with a cutoff of 510 eV. Its points began at r²SCAN+rVV10's, and it had no search of its own for other sites or paths.", "PBEsol": "Converged in the same way in the same cell, with a cutoff of 510 eV. Its points began at r²SCAN+rVV10's, and it had no search of its own for other sites or paths.", "HSE06+D3(BJ)": "Single points on r²SCAN+rVV10's structures, at 510 eV, with the search for lower electronic states. D3 has its published weights, under which its coefficients can jump along a path, so the barriers are HSE06's without it. Only each route's highest saddle was repeated.", "search": "The learned potential PET-MAD-S v1.6.0, corrected to this case's 23 r²SCAN+rVV10 points, proposed the structures. From 16 unlike places it found 3 sites and traced 2 paths between sites. Exchange with the surface's atoms isn't covered. Every energy here is DFT's, but which sites a saddle joins, and the stability of each point in other directions, rest on that corrected potential. Two uncorrected potentials also relaxed starts on and between the surface's caps. DFT tried 4 proposals of theirs, which gave no site under the lowest until then. Routes that stop at a minimum beneath the surface weren't sought.", "left_out": "The energies have no zero-point or thermal part, and no spin–orbit coupling. The cell is neutral, and the surface has no defects but those named."}, "known_errors": ["Against 87 measured barriers on flat faces, mostly of metals, r²SCAN+rVV10's median error is 26% (0.08 eV), more often too high than too low, which misses our mark of 20%. Between cases that share an adatom or a substrate and differ by over 0.1 eV, it has the right order in 169 of 186 pairs, with a mean error of 47% of the mean difference. The measurements have errors too, and those of different laboratories sometimes differ severalfold. Only 9 of them aren't on metals (Ge(001), Si(001), TiO2(110), graphene), and there the median error is 31% (0.09 eV), or 26% in PBEsol.", "Against 26 measured adsorption energies of metal atoms, nearly all on metals, r²SCAN+rVV10's median error is 26% (0.53 eV; always guessing the measured median gives 15%), and it binds too strongly in 21. That misses our mark of 10%.", "A harder search from other starts, begun on another potential, was made for 19 random cases of this sort (4 slower ones, on the less symmetric faces above all, had not ended, and may do worse). It changed 1 of 18 barriers by over 0.03 eV (+0.12 eV), and 3 more had a value in only one of the searches. Rearranged structures are only met by chance, and it met one over 0.1 eV below the usual search's lowest in 4 of those cases. In one its lowest site was 0.1 eV (3%) lower.", "Thicker or wider slabs of this sort weren't tried with an adatom."], "meanings": "An adsorption energy is from the clean slab and the free atom, and is negative where the atom binds. A barrier for hopping is the highest saddle on the lowest route that was found from the adatom's lowest site to a copy of it, less that site's energy. A structure counts as rearranged, and not as a site, if an atom of the slab has left its place, or if the adatom lies over 2 Å below where it would touch the slab from above (by covalent radii). Hydrogen isn't counted in that height, and at a site the hydrogens may have turned, and one may have left its atom, by up to 4.2 Å.", "doubts": ["Some of these results are doubtful; see the notes after them."], "energies_eV": {"barrier for hopping, in the easiest direction": {"r²SCAN+rVV10": 0.192, "rev-vdW-DF2": 0.079, "PBEsol": 0.236, "HSE06": 0.027}, "barrier for hopping, in any other direction": {"r²SCAN+rVV10": 0.209, "rev-vdW-DF2": 0.099, "PBEsol": 0.261, "HSE06": 0.053}, "adsorption energy at the search's lowest site, which is only metastable": {"r²SCAN+rVV10": -0.3, "rev-vdW-DF2": -0.187, "PBEsol": -0.342, "HSE06+D3(BJ)": -0.524}, "adsorption energy in a structure with a surface bond to H opened": {"r²SCAN+rVV10": -0.725, "rev-vdW-DF2": -0.394, "PBEsol": -0.609}}, "agreement_between_methods": ["The barrier for hopping spans 0.209 eV among these 4 methods, or 157% of their mean size.", "The adsorption energy spans 0.337 eV among these 4 methods, or 100% of their mean size.", "The adsorption energy in a structure with a surface bond to H opened spans 0.331 eV among these 3 methods, or 57% of their mean size.", "In HSE06 the saddle that is given here for another direction is the lower one, so there it gives the easiest direction's barrier.", "They agree on the sign of each energy that more than one of them gives."], "rates_per_second": {"about": "At 25, 100, 250 and 400 °C, for crossing one copy of that saddle from the site that its barrier counts from, by transition-state theory with no tunnelling or recrossing. Every method takes r²SCAN+rVV10's prefactors, which treat the adatom alone, on a held slab, as a quantum harmonic oscillator. The prefactors haven't been checked against measurements, and an error of 0.1 eV in a barrier changes a rate 49-fold at 25 °C and 5.6-fold at 400 °C.", "hopping, in the easiest direction": {"prefactor": "2.5e12, 2.5e12, 2.5e12, 2.5e12 (from vibrations of 1.1, 1.1 and 1.7 THz at the site, and 0.7 and 1.1 THz across the saddle)", "note": "The barrier is under 3 kT from 25 °C in HSE06, and from 100 °C in rev-vdW-DF2. The motion is then no longer by separate hops, and the rate is only a scale.", "r²SCAN+rVV10": "1.4e9, 6.5e9, 3.6e10, 9.2e10", "rev-vdW-DF2": "1.2e11, 2.2e11, 4.4e11, 6.5e11", "PBEsol": "2.6e8, 1.6e9, 1.3e10, 4.3e10", "HSE06": "8.9e11, 1.1e12, 1.4e12, 1.6e12", "fastest_over_slowest": "3.4e3, 6.6e2, 1.0e2, 37"}, "hopping, in any other direction": {"prefactor": "4.7e12, 4.7e12, 4.7e12, 4.7e12 (from vibrations of 1.1, 1.1 and 1.7 THz at the site, and 0.6 and 0.7 THz across the saddle)", "note": "The barrier is under 3 kT from 25 °C in HSE06, and from 250 °C in rev-vdW-DF2. The motion is then no longer by separate hops, and the rate is only a scale.", "r²SCAN+rVV10": "1.4e9, 7.1e9, 4.5e10, 1.3e11", "rev-vdW-DF2": "1.0e11, 2.2e11, 5.2e11, 8.5e11", "PBEsol": "1.8e8, 1.4e9, 1.4e10, 5.2e10", "HSE06": "6.0e11, 9.0e11, 1.4e12, 1.9e12", "fastest_over_slowest": "3.3e3, 6.4e2, 1.0e2, 36"}}, "routes_in_r²SCAN+rVV10": {"barrier for hopping, in the easiest direction": "The route runs along the dimer rows. On the corrected potential the route has 1 move, of 4.0 Å, and advances by (-2.8, -2.8) Å.", "barrier for hopping, in any other direction": "The route runs across the dimer rows. On the corrected potential the route has 2 moves, of 4.3 and 4.3 Å, and advances by (-5.7, 5.7) Å."}, "sites_and_saddles_in_r²SCAN+rVV10": {"lowest site": {"nearest_neighbours_A": "2 H at 3.04, 2 H at 3.06, 2 Ge at 3.17, 2 Ge at 3.61, 2 Ge at 3.62, 1 Ge at 3.70", "height_over_the_clean_slab's_outermost_atom_A": -0.29, "most_displaced_atom_of_the_slab": "H, by 0.05 Å", "adatom's_Bader_charge_e": 0.06, "adatom's_Hirshfeld_moment_muB": 0.0, "highest_filled_and_lowest_empty_level_at_the_sampled_k_points_from_the_vacuum_eV": {"r²SCAN+rVV10": [-4.96, -3.58], "HSE06+D3(BJ)": [-5.12, -3.34]}, "atoms_around_the_adatom_A": "Zn 0.00 0.00 0.00; H 0.17 -3.02 0.30; H -3.02 0.17 0.30; H 3.04 -0.16 0.30; H -0.16 3.04 0.30; Ge 1.50 -1.48 -2.38; Ge -1.48 1.50 -2.38; Ge 0.55 -3.38 -1.15; Ge -3.38 0.55 -1.15; Ge 3.39 -0.53 -1.15; Ge -0.53 3.39 -1.15; Ge 0.01 0.01 -3.70"}, "saddle of the hop in the easiest direction": {"energy_over_the_lowest_site_eV": 0.192, "nearest_neighbours_A": "1 H at 2.59, 1 H at 2.61, 1 Ge at 3.91, 1 Ge at 3.93", "height_over_the_clean_slab's_outermost_atom_A": 1.32, "most_displaced_atom_of_the_slab": "Ge, by 0.02 Å", "adatom's_Bader_charge_e": 0.04, "adatom's_Hirshfeld_moment_muB": 0.0, "highest_filled_and_lowest_empty_level_at_the_sampled_k_points_from_the_vacuum_eV": {"r²SCAN+rVV10": [-4.99, -3.6], "HSE06+D3(BJ)": [-5.15, -3.36]}, "adatom's_rough_share_of_the_motion_along_the_path": 1.0, "atoms_around_the_adatom_A": "Zn 0.00 0.00 0.00; H 1.58 -1.57 -1.32; H -1.59 1.59 -1.32; Ge 1.96 -1.95 -2.77; Ge -1.97 1.97 -2.77; H -1.27 -4.39 -1.32; H 4.40 1.27 -1.32; H -4.40 -1.25 -1.32; H 1.26 4.41 -1.32"}, "saddle of the hop in another direction": {"energy_over_the_lowest_site_eV": 0.209, "nearest_neighbours_A": "2 H at 2.90", "height_over_the_clean_slab's_outermost_atom_A": 2.04, "most_displaced_atom_of_the_slab": "H, by 0.02 Å", "adatom's_Bader_charge_e": 0.02, "adatom's_Hirshfeld_moment_muB": 0.0, "highest_filled_and_lowest_empty_level_at_the_sampled_k_points_from_the_vacuum_eV": {"r²SCAN+rVV10": [-4.99, -3.6], "HSE06+D3(BJ)": [-5.15, -3.36]}, "adatom's_rough_share_of_the_motion_along_the_path": 1.0, "atoms_around_the_adatom_A": "Zn 0.00 0.00 0.00; H 1.73 1.11 -2.04; H -1.12 -1.74 -2.04; Ge 2.11 0.73 -3.48; Ge -0.73 -2.11 -3.48; Ge 0.23 -0.24 -4.73"}, "other site 1": {"energy_over_the_lowest_site_eV": 0.133, "nearest_neighbours_A": "4 H at 3.04, 3 Ge at 3.63, 1 Ge at 3.64", "height_over_the_clean_slab's_outermost_atom_A": 1.32, "most_displaced_atom_of_the_slab": "H, by 0.06 Å", "adatom's_Bader_charge_e": 0.04, "adatom's_Hirshfeld_moment_muB": 0.0, "highest_filled_and_lowest_empty_level_at_the_sampled_k_points_from_the_vacuum_eV": {"r²SCAN+rVV10": [-4.98, -3.59]}, "atoms_around_the_adatom_A": "Zn 0.00 0.00 0.00; H 0.17 2.73 -1.32; H 2.73 0.17 -1.32; H -2.73 -0.17 -1.32; H -0.17 -2.74 -1.32; Ge 0.54 2.31 -2.75; Ge 2.31 0.54 -2.75; Ge -2.31 -0.55 -2.75; Ge -0.54 -2.32 -2.75"}, "structure with a surface bond to H opened": {"found": "Apart from the search, by a relaxation that began with the atom inside such a bond. Here one Ge–H bond has gone from 1.54 to 3.88 Å, with that H 1.52 Å from the adatom. Any other method relaxed this structure.", "nearest_neighbours_A": "1 H at 1.52, 1 Ge at 2.35", "height_over_the_clean_slab's_outermost_atom_A": 0.83, "most_displaced_atom_of_the_slab": "H, by 2.42 Å, with its neighbours 1 Zn at 1.52 Å", "adatom's_Hirshfeld_moment_muB": 0.0, "atoms_around_the_adatom_A": "Zn 0.00 0.00 0.00; H -0.37 0.39 1.43; Ge 0.58 -0.59 -2.20; H 2.76 -2.77 -0.85; Ge 2.35 -2.37 -2.28; Ge 1.56 1.22 -3.54; Ge -1.24 -1.57 -3.54; H 3.04 2.57 -0.84; H -2.59 -3.06 -0.84; H -2.90 2.89 -0.83"}}, "clean_surface": {"band_edges_on_a_Γ_centred_2x2_mesh_from_the_vacuum_eV": {"r²SCAN+rVV10": [-4.9, -3.54], "HSE06+D3(BJ)": [-5.07, -3.34]}, "the_same_at_the_k_points_of_the_adatom's_runs,_which_can_miss_the_edges": {"r²SCAN+rVV10": [-4.93, -3.54], "HSE06+D3(BJ)": [-5.11, -3.32]}}, "free_atom": {"moment_muB": {"r²SCAN+rVV10": 0.0, "rev-vdW-DF2": 0.0, "PBEsol": 0.0, "HSE06+D3(BJ)": 0.0}}, "notes_on_the_results": {"doubts": ["The search's lowest site opens no bond of the surface's caps. A separate start, with the atom inside one of the surface's bonds to H, ended with one Ge–H bond open, 0.42 eV lower in r²SCAN+rVV10. So any barriers are those of a metastable adatom, and the barrier to that reaction wasn't calculated."]}, "run_times": ["r²SCAN+rVV10 relaxation of a clean slab (80 atoms): 104 s on 16 vCPUs (AMD EPYC).", "search for sites and paths on the learned potential PET-MAD-S v1.6.0 (81 atoms): 110 s on 8 vCPUs (Intel Xeon).", "r²SCAN+rVV10 single points that steer the search in the DFT code, 13 runs (81 atoms): 9 to 19 s each on one H100.", "search for sites and paths on the learned potential PET-MAD-S v1.6.0, corrected to the DFT points so far, 3 runs (81 atoms): 121 to 388 s each on 8 vCPUs (AMD EPYC, Intel Xeon).", "r²SCAN+rVV10 points that settle a minimum, and its search for lower states, in the DFT code, 7 runs (81 atoms): 31 to 70 s each on one H100.", "r²SCAN+rVV10 points that settle a saddle, and its search for lower states, in the DFT code, 2 runs (81 atoms): 30 to 34 s each on one H100.", "search for sites between the caps, on the learned potential PET-MAD-S v1.6.0 (81 atoms): 51 s on 16 vCPUs (Intel Xeon).", "search for sites between the caps, on the learned potential PET-OMat-S v1.0.0 (81 atoms): 41 s on 16 vCPUs (AMD EPYC).", "r²SCAN+rVV10 single point of a clean slab, with the search for lower states, in the DFT code (80 atoms): 138 s on 16 vCPUs (AMD EPYC).", "r²SCAN+rVV10 states of a free atom in the DFT code (1 atoms): 29 s on 8 vCPUs (AMD EPYC).", "r²SCAN+rVV10 single point of a clean slab, for its band edges, in the DFT code (80 atoms): 9 s on one H200.", "rev-vdW-DF2 relaxation of a clean slab, 2 runs (80 atoms): 44 to 374 s each on 16 vCPUs (AMD EPYC 9755, Intel Xeon 6975P-C).", "rev-vdW-DF2 points that settle a minimum, and its search for lower states, in the DFT code, 3 runs (81 atoms): 29 to 36 s each on one H100.", "PBEsol relaxation of a clean slab, 2 runs (80 atoms): 28 to 129 s each on 16 vCPUs (Intel Xeon).", "PBEsol points that settle a minimum, and its search for lower states, in the DFT code, 3 runs (81 atoms): 21 to 31 s each on one H100.", "r²SCAN+rVV10 single points for the adatom's vibrations in the DFT code, 3 runs (81 atoms): 17 to 22 s each on one H100.", "rev-vdW-DF2 single point of a clean slab, with the search for lower states, in the DFT code (80 atoms): 160 s on 16 vCPUs (AMD EPYC).", "rev-vdW-DF2 states of a free atom in the DFT code (1 atoms): 20 s on 8 vCPUs (AMD EPYC).", "rev-vdW-DF2 points that settle a saddle, and its search for lower states, in the DFT code, 2 runs (81 atoms): 35 to 40 s each on one H100.", "PBEsol single point of a clean slab, with the search for lower states, in the DFT code (80 atoms): 98 s on 16 vCPUs (Intel Xeon).", "PBEsol states of a free atom in the DFT code (1 atoms): 13 s on 8 vCPUs (AMD EPYC).", "PBEsol points that settle a saddle, and its search for lower states, in the DFT code, 2 runs (81 atoms): 34 s each on one H100.", "HSE06+D3(BJ) single point of a clean slab, with the search for lower states, in the DFT code (80 atoms): 1,901 s on 32 vCPUs (AMD EPYC 9755).", "HSE06+D3(BJ) states of a free atom in the DFT code (1 atoms): 50 s on 8 vCPUs (AMD EPYC).", "HSE06+D3(BJ) single point of a clean slab, for its band edges, in the DFT code (80 atoms): 112 s on 32 vCPUs (AMD EPYC 9755).", "HSE06+D3(BJ) single points, with the search for lower states, in the DFT code (81 atoms): 83 s on one H100."]}